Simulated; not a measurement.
{"formula": "GdNiBi", "space_group": "F-43m", "property": "refractive index and optical absorption", "method": {"name": "r²SCAN by independent particles, moved to HSE06's gap, without excitons, local fields, phonons or spin–orbit coupling", "program": "dft", "known_error": "We have no test on magnets, and in our tests on 54 other crystals with direct gaps over 1.2 eV, it missed the refractive index measured below the gap by 3% on average."}, "notes": ["In a magnet one shift for all transitions is crude, and those within an ion's own shell, which colour many such crystals, are missing. Its magnetic order, with its orbitals, has less symmetry than the given structure, and so adds to any difference between polarisations. Domains, or warmth, would average that part out. r²SCAN misplaces the f levels of Gd, so the transitions from or to them are unreliable.", "Spin–orbit coupling, which is left out, narrows the band gap by an estimated 0.09 eV, and may move the onsets by as much.", "The onsets share the error of HSE06's gap. In our tests on eight compounds of Cr, Fe, Co or Ni without moments, HSE06's gap was always wider than the measured one, by 0.5 to 2.3 eV, about as much as it lay above plain r²SCAN's.", "The remaining notes are on the crystal's structure and ground state.", "Without spin–orbit coupling, the gap in r²SCAN of a compound of Pb, Bi or Po can be far wider than the real one, as it is in PbTe and Bi₂Te₃.", "r²SCAN can choose the wrong magnetic order, or give one to a crystal that really has none."], "caution": "Some of these results are doubtful; see the notes after them.", "structure": {"cell": {"a": 6.491}, "sites": [["Gd", "4a", 0, 0, 0], ["Ni", "4c", 0.25, 0.25, 0.25], ["Bi", "4b", 0.5, 0.5, 0.5]], "relaxed_in": "r²SCAN", "starting_structure": "a calculated one from the Materials Project"}, "values": {"refractive_index_at_long_wavelengths": 4.2, "electronic_permittivity": 17.7, "refractive_index_at_589_nm": 4.71, "abbe_number": null, "onset_of_direct_absorption_at_1_per_μm_eV": 1.23, "onset_above_band_gap_eV": 0.87, "onset_of_direct_absorption_at_10_per_μm_eV": 1.49, "direct_absorption_at_589_nm_per_μm": 53, "efficiency_of_an_ideal_solar_cell_0.5_μm_thick_by_direct_absorption_percent": 4.1}, "ground_state": {"method": "r²SCAN", "program": "dft", "energy_above_hull_meV_per_atom": 4, "magnetic_order": "antiferromagnetic"}, "notes_on_the_results": {"notes": ["Every transition is moved up by 0.38 eV, which makes the least direct gap 1.22 eV, as in HSE06. The band gap in HSE06 is 0.36 eV, and without phonons nothing is absorbed between the two.", "The transition across r²SCAN's least direct gap is allowed: its Kane energy 2|p|²/m is 6.78 eV, as a mean over polarisations. That is summed over the 3 transitions within about 0.03 eV of the lowest.", "The polarisations' onsets lie close together: their spread, from where one reaches 1 per μm to where all do, is 0.02 eV.", "Up to 8 eV, the mean ε₂, smoothed, has peaks of 23 at 2.1 eV and 17 at 4.4 eV.", "Light of 589 nm lies above the direct gap, so the index there is the real part of a complex one, which we haven't tested and which can change fast with the wavelength. The mean index doesn't rise from 656 nm to 486, where it is 5.44 and 3.64, so it has no Abbe number.", "Sunlight (AM1.5G) offers 67.4 mA/cm² above the band gap of 0.36 eV, of which a film 500 nm thick on a mirror, with no reflection at its front, absorbs 38.5 by direct transitions. With only the radiative loss of a perfect absorber with that gap, a film's efficiency would be 4.1%. With so indirect a gap a real film also absorbs with a phonon's help, as silicon does, and could be far more efficient.", "The order of its spins splits polarisations that the given structure makes alike, so the spread of the onsets is unsure, and the birefringence may owe something to that order."]}, "run_times": {"this_property": ["HSE06 single point with band energies (6 atoms, 49 k-points, bands at 2 k-points, spin-polarised): 27 s on 16 vCPUs (AMD EPYC).", "PBEsol+U single point, 2 runs (6 atoms, 25 k-points, spin-polarised): 6 to 7 s each on 4 vCPUs (AMD EPYC).", "PBEsol+U search for the lowest filling of the orbitals (6 atoms, 25 k-points, spin-polarised, light settings): 10 s on 4 vCPUs (AMD EPYC).", "HSE06 single point with band energies (6 atoms, 49 k-points, bands at 2 k-points, spin-polarised): 90 s on 16 vCPUs (AMD EPYC).", "r²SCAN single point with independent-particle optics, 2 runs (6 atoms, 256 k-points, spin-polarised): 44 s (1 k-point for the optics, 44 empty bands) and 7.0 min (61 empty bands) on 4 vCPUs (AMD EPYC).", "Together these used 64 vCPU-minutes."]}}